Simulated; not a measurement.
{"formula": "Mn2FeGaO6", "space_group": "P1", "property": "magnetic ordering temperature, exchange couplings and magnons", "method": {"name": "r²SCAN linear response, with a classical Monte Carlo", "program": "The DFT code and UppASD 6.0.2"}, "notes": ["The spins are turned slightly, with all the electrons free to relax, and the energy is mapped on E = −Σ J e·e over pairs of unit vectors, so a positive J favours parallel spins.", "In a ferrimagnet the Curie–Weiss temperature describes only the susceptibility far above the transition, and says little about the transition itself.", "The response leaves out the U with which the crystal was relaxed.", "The Curie–Weiss temperature is much rougher than an ordering temperature, and can have the wrong sign where couplings compete.", "A coupling's neighbours are the number of such pairs that an atom of its first site has, on average.", "An element's sites are numbered as they come in the structure.", "The remaining notes are on the crystal's structure and ground state.", "In our tests on oxides, the gap in r²SCAN with a U missed measured ones by 0.5 eV on average, and was about as often too wide as too narrow.", "r²SCAN+U can choose the wrong magnetic order, or give one to a crystal that really has none."], "caution": "Some of these results are doubtful; see the notes after them.", "structure": {"cell": {"a": 5.02, "b": 5.072, "c": 5.347, "alpha": 64.99, "beta": 62.2, "gamma": 60.46}, "sites": [["Mn", "1a", 0, 0, 0], ["Mn", "1a", 0.4987, 0.4999, 0.4978], ["Fe", "1a", 0.7085, 0.7131, 0.8799], ["Ga", "1a", 0.1969, 0.2099, 0.3847], ["O", "1a", 0.1105, 0.4174, 0.685], ["O", "1a", 0.2822, 0.9218, 0.191], ["O", "1a", 0.3997, 0.7957, 0.7041], ["O", "1a", 0.592, 0.2897, 0.208], ["O", "1a", 0.807, 0.0916, 0.7152], ["O", "1a", 0.8877, 0.5823, 0.2224]], "relaxed_in": "r²SCAN+U (U = 1.7 eV on Mn and 2.5 eV on Fe)", "starting_structure": "a calculated one from the Alexandria database"}, "values": {"curie_temperature_K": 272, "mean_field_temperature_K": 421, "curie_weiss_temperature_K": -339, "model_keeps_the_order": true, "magnon_bandwidth_meV": 60, "spin_wave_stiffness_meV_Å2": 316, "exchange_stiffness_pJ_per_m": 3.7, "mean_spins_with_what_they_induce_μB": {"Mn1": 3.94, "Mn2": 3.85, "Fe": 4.79}, "chief_couplings": [{"pair": "Mn2–Fe", "distance_Å": 2.84, "neighbours": 1, "spins": "opposed", "J_meV": -9.8}, {"pair": "Mn2–Fe", "distance_Å": 3.34, "neighbours": 1, "spins": "opposed", "J_meV": -30.7}, {"pair": "Mn2–Fe", "distance_Å": 3.38, "neighbours": 1, "spins": "opposed", "J_meV": -26.5}, {"pair": "Mn2–Fe", "distance_Å": 3.49, "neighbours": 1, "spins": "opposed", "J_meV": -32.6}, {"pair": "Mn1–Fe", "distance_Å": 2.9, "neighbours": 1, "spins": "opposed", "J_meV": -14.9}, {"pair": "Mn1–Fe", "distance_Å": 2.96, "neighbours": 1, "spins": "opposed", "J_meV": -11.9}, {"pair": "Mn1–Fe", "distance_Å": 3.05, "neighbours": 1, "spins": "opposed", "J_meV": -1.1}, {"pair": "Mn1–Mn2", "distance_Å": 3.61, "neighbours": 1, "spins": "parallel", "J_meV": 3.0}, {"pair": "Mn1–Mn2", "distance_Å": 3.76, "neighbours": 2, "spins": "parallel", "J_meV": 4.8}, {"pair": "Mn1–Mn2", "distance_Å": 3.76, "neighbours": 1, "spins": "parallel", "J_meV": -2.3}, {"pair": "Mn1–Mn2", "distance_Å": 3.76, "neighbours": 1, "spins": "parallel", "J_meV": 1.2}]}, "ground_state": {"method": "r²SCAN+U", "program": "dft", "energy_above_hull_meV_per_atom": 43, "magnetic_order": "ferrimagnetic"}, "notes_on_the_results": {"notes": ["In this calculation it is an insulator, with a gap of 0.22 eV. That is judged on a k-mesh, between whose points so narrow a gap may close.", "All of one atom's couplings add up to: Mn1 +47.3, Mn2 +112, Fe +133 meV. In such a sum each counts as positive where it favours this order. The model fades them out between 7 and 14 Å, and each sum is of the faded ones, though the chief couplings are given whole. In the model, parallel spins lie 90 meV per spin above this order, with the structure held.", "In the model this order is stable against every small turn, so no spiral, canting or other order lies lower.", "The magnons are from linear spin-wave theory without anisotropy. Their stiffness is the geometric mean of three principal values that run from 230 to 410 meV Å².", "The response is on a k-mesh of 294 points, with a smearing of 0.05 eV.", "With the same couplings, quantum spins that all had one S would have mean-field and Curie–Weiss temperatures (S + 1)/S times as large as these classical ones. But the model's moments differ in size, and if the real spins do too, no such factor holds.", "For Cr, Mn, Fe and Ni, r²SCAN's couplings are usually too strong (judging by Alaei et al., arXiv:2504.15764). Classical spins order too low, which partly hides that in the temperature."]}, "run_times": {"this_property": ["r²SCAN single point (10 atoms, 180 k-points, spin-polarised, light settings): 25 s on 16 vCPUs (AMD EPYC).", "r²SCAN single point with exchange couplings (10 atoms, 294 k-points, spin-polarised): 24 min on 16 vCPUs (Intel Xeon).", "UppASD, classical Heisenberg Monte Carlo temperature scan with the model's ground state and spin waves (3 spins and 524 couplings per cell, supercells of some thousands of spins): 3.8 min on 2 vCPUs (AMD EPYC).", "Together these used 6.6 vCPU-hours."]}}